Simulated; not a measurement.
{"formula": "Rb2NaInP2", "space_group": "Ibam", "property": "refractive index and optical absorption", "method": {"name": "r²SCAN+rVV10 by independent particles, moved to HSE06's gap, without excitons, local fields, phonons or spin–orbit coupling", "program": "dft", "known_error": "In our tests on 54 crystals with direct gaps over 1.2 eV, it missed the refractive index measured below the gap by 3% on average, while Abbe numbers were about a quarter too high, and absorption near the edge was often only half the measured."}, "notes": ["The onsets share the error of HSE06's gap. In our tests on 150 semiconductors to which it gave 1 to 4 eV, HSE06 missed the measured gap by 0.3 eV on average, and was up to about 1 eV too narrow in ionic ones.", "The remaining notes are on the crystal's structure and ground state.", "The gap in r²SCAN+rVV10 is typically 20 to 30% too narrow, by our tests."], "caution": "Some of these results are doubtful; see the notes after them.", "structure": {"cell": {"a": 6.707, "b": 15.377, "c": 6.661}, "sites": [["Rb", "8j", 0.2326, 0.1763, 0], ["Na", "4a", 0, 0, 0.25], ["In", "4b", 0.5, 0, 0.25], ["P", "8j", 0.2153, 0.4057, 0]], "relaxed_in": "r²SCAN+rVV10", "starting_structure": "a calculated one, made by putting other elements into a structure from the Materials Project or the Crystallography Open Database and relaxing it with the learned potential PET-OMat"}, "values": {"refractive_index_at_long_wavelengths": 2.52, "electronic_permittivity": 6.36, "refractive_index_at_589_nm": 2.96, "refractive_index_at_589_nm_by_polarisation": {"along a": 2.87, "along b": 2.93, "along c": 3.09}, "birefringence_at_long_wavelengths": 0.13, "birefringence_at_589_nm": 0.219, "abbe_number": null, "onset_of_direct_absorption_at_1_per_μm_eV": 1.99, "onset_above_band_gap_eV": 0.19, "onset_of_direct_absorption_at_10_per_μm_eV": 2.57, "direct_absorption_at_589_nm_per_μm": 2.1, "efficiency_of_an_ideal_solar_cell_0.5_μm_thick_by_direct_absorption_percent": 21.3}, "ground_state": {"method": "r²SCAN+rVV10", "program": "dft", "energy_above_hull_meV_per_atom": 0, "magnetic_order": "none"}, "notes_on_the_results": {"notes": ["Every transition is moved up by 0.31 eV, which makes the least direct gap 1.86 eV, as in HSE06. The band gap in HSE06 is 1.79 eV, and without phonons nothing is absorbed between the two.", "The transition across r²SCAN+rVV10's least direct gap, at Γ, is allowed: its Kane energy 2|p|²/m is 2.25 eV, as a mean over polarisations (6.8 along a, 0.00 along b and 0.00 along c). Another strong transition lies only 0.15 eV higher, and isn't counted.", "Some polarisation reaches 1 per μm at 1.88 eV, and at 2.14 eV all of them do, a spread of 0.26 eV. By axis, it is first reached at 1.88 eV along a, 2.14 eV along b and 2.02 eV along c.", "Up to 9 eV, the mean ε₂, smoothed by 0.1 eV, has a peak of 11 at 4.4 eV.", "Light of 589 nm lies above the direct gap, so the index there is the real part of a complex one, which we haven't tested and which can change fast with the wavelength. The mean index rises by 0.3493 from 656 to 486 nm, for an Abbe number of 5.6, which doesn't count, since the crystal absorbs at or near those wavelengths.", "Sunlight (AM1.5G) offers 19.8 mA/cm² above the band gap of 1.79 eV, of which a film 500 nm thick on a mirror, with no reflection at its front, absorbs 15.6 by direct transitions. With only the radiative loss of a perfect absorber with that gap, a film's efficiency would be 21.3%."]}, "run_times": {"this_property": ["HSE06 single point with band energies (12 atoms, 48 k-points, bands at 5 k-points): 20 s on 16 vCPUs (AMD EPYC).", "r²SCAN+rVV10 single point with independent-particle optics (12 atoms, 72 k-points, 36-point k-mesh for the optics, 111 bands, k·p interpolation between the k-points): 44 s on 4 vCPUs (AMD EPYC).", "r²SCAN+rVV10 single point with independent-particle optics (12 atoms, 72 k-points, 1 k-point for the optics, 23 empty bands): 27 s on 4 vCPUs (AMD EPYC).", "Together these used 10 vCPU-minutes."]}}